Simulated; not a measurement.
{"formula": "La2Ir2Sn", "space_group": "C2/c", "property": "relaxed structure and formation energy", "method": {"name": "r²SCAN", "program": "our DFT code", "known_error": "On alloys and other crystals with few anions or none in our tests, it missed measured formation enthalpies by 0.05 eV per atom and volumes by 1.5% on average. Its competing phases and elements may have used any of our builds. Put on one zero, their energies agreed within 0.13 meV per atom in nine of ten, but about one magnetic run in fifty ended in another state."}, "notes": ["A learned potential took the relaxation's first steps, and DFT finished it. No distortion of lower symmetry was looked for, except any that an order of spins or orbitals brings, so the crystal may be unstable against one.", "The values with spin–orbit coupling rest on a further run, with no atom moved. All the others leave it out. In our tests on six compounds, our DFT code and VASP differed by 0.01 eV per atom on average in the coupling's effect on the formation energy.", "The hull is built from a list of measured and predicted phases of these elements, in the same method. Most of those were relaxed by a learned potential and then loosely by DFT, which in a few left the potential's cell as it was.", "In our tests the cohesive energies of 22 transition metals missed by 0.4 eV per atom on average, and a compound carries its elements' errors in proportion.", "The states at the Fermi level are averaged over about 0.1 eV.", "The formation energy is relative to double hcp La, fcc Ir and grey Sn.", "Our list of phases has no other structure of this formula, so none was compared.", "r²SCAN puts grey tin, the reference for Sn, about 0.1 eV per atom too far below white tin, the metal (against the real difference in Mehl et al., arXiv:2010.07168). So a metal's formation energy can be about 0.1 eV too high for each Sn atom, as our fit to measured intermetallics also finds, with a wide scatter. That changes its energy above the hull only where elemental Sn is a competing phase."], "values": {"formation_energy_eV_per_atom": -0.865, "energy_above_hull_meV_per_atom": 0, "cohesive_energy_eV_per_atom": 5.94, "band_gap_eV": 0.0, "states_at_fermi_level_per_eV_per_atom": 0.56, "unenhanced_sommerfeld_coefficient_mJ_per_K2_per_mol_of_atoms": 1.33, "density_g_per_cm3": 10.92, "volume_Å3_per_atom": 23.74, "magnetic_order": "none", "formation_energy_with_spin_orbit_eV_per_atom": -0.852, "band_gap_with_spin_orbit_eV": 0.0, "states_at_fermi_level_with_spin_orbit_per_eV_per_atom": 0.55, "dimensions_of_bonding": 3, "is_polar": false, "nearest_neighbours_Å": {"Ir–Ir": 2.58, "Ir–Sn": 2.74, "La–Ir": 3.01}, "neighbours": {"La": "6 Ir at 3.01 to 3.28 Å, 4 Sn at 3.41 to 3.52 Å and 5 La at 3.74 to 3.86 Å", "Ir": "1 Ir at 2.58 Å, 2 Sn at 2.74 and 2.82 Å and 6 La at 3.01 to 3.28 Å", "Sn": "4 Ir (2 at 2.74 and 2 at 2.82 Å) and 8 La at 3.41 to 3.52 Å"}, "lowest_mixture_of_other_formulas": [{"formula": "LaIr2", "space_group": "Fd-3m", "share_of_atoms": 0.4, "formation_energy_eV_per_atom": -0.781, "structure_is_from": "the Materials Project"}, {"formula": "La3IrSn2", "space_group": "Pnma", "share_of_atoms": 0.4, "formation_energy_eV_per_atom": -0.909, "structure_is_from": "Alexandria"}, {"formula": "LaIrSn", "space_group": "P-62m", "share_of_atoms": 0.2, "formation_energy_eV_per_atom": -0.883, "structure_is_from": "the Materials Project"}], "energy_above_that_mixture_meV_per_atom": -13}, "structure": {"cell": {"a": 10.239, "b": 5.781, "c": 8.26, "beta": 103.8}, "sites": [["La", "8f", 0.1462, 0.1606, 0.1476], ["Ir", "8f", 0.1409, 0.3649, 0.495], ["Sn", "4e", 0, 0.6516, 0.25]], "relaxed_in": "r²SCAN", "before_relaxation": {"source": "a calculated one from the Open Quantum Materials Database", "space_group": "C2/c", "cell": {"a": 10.284, "b": 5.788, "c": 8.289, "beta": 103.96}, "sites": [["La", "8f", 0.1462, 0.1601, 0.1477], ["Ir", "8f", 0.1402, 0.3639, 0.4957], ["Sn", "4e", 0, 0.6545, 0.25]]}}, "notes_on_the_results": {"notes": ["The relaxed crystal is itself among the listed phases, one from OQMD.", "No lower state came from starting with parallel or opposed spins."]}, "run_times": {"relaxation_and_ground_state": ["The learned potential PET-MAD, first guess at the structure, which DFT may not use (10 atoms): 12 s on 4 vCPUs (AMD EPYC).", "Our DFT code, r²SCAN single point, 2 runs (10 atoms): 14 s (144 k-points, light settings) and 19 s (48 k-points, spin-polarised) on 4 vCPUs (AMD EPYC).", "Our DFT code, r²SCAN single point, 9 runs: from 11 s (10 atoms, 144 k-points, spin-polarised, light settings) to 17 s (10 atoms, 405 k-points) on 16 vCPUs (AMD EPYC), summing to 2.1 min.", "Our DFT code, r²SCAN relaxation (10 atoms, 192 k-points, 7 steps): 18 s on 16 vCPUs (AMD EPYC).", "Our DFT code, r²SCAN single point with band energies (10 atoms, 200 k-points, bands at 297 k-points): 23 s on 16 vCPUs (AMD EPYC).", "Our DFT code, r²SCAN single point with density of states (10 atoms, 75 k-points, 600-point k-mesh for the density of states): 13 s on 16 vCPUs (AMD EPYC).", "Our DFT code, r²SCAN+SOC single point with density of states (10 atoms, 75 k-points, 600-point k-mesh for the density of states): 56 s on 16 vCPUs (AMD EPYC).", "Together these used 66 vCPU-minutes."]}}